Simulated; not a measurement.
{"formula": "LaPdAgAu", "space_group": "R3m", "property": "Bader charges", "method": {"name": "r²SCAN, with Bader's analysis of the density", "program": "our DFT code", "known_error": "In our tests on over 100 crystals, our DFT code's and VASP's mean charges of an element differed by 0.01 e in the median, and by about 0.3 e at most, in perchlorates, where our DFT code's match a calculation with all the electrons."}, "notes": ["A Bader charge is not an oxidation state: in a salt it's usually smaller, and in an alloy it also counts how the atoms share the space.", "Our own script averages the atoms' charges, and gives any maximum of the density on a bond between two like atoms of a non-metal or metalloid to those atoms.", "Electrons between the atoms, as in an electride, count as an atom's unless the density has a maximum there.", "The values leave out spin–orbit coupling."], "structure": {"cell": {"a": 4.651, "c": 14.287}, "sites": [["La", "3a", 0, 0, 0], ["Pd", "3a", 0, 0, 0.2126], ["Ag", "3a", 0, 0, 0.5114], ["Au", "3a", 0, 0, 0.7819]], "relaxed_in": "r²SCAN", "starting_structure": "a calculated one from the Alexandria database"}, "values": {"mean_charges_e": {"La": 1.67, "Pd": -0.67, "Ag": -0.13, "Au": -0.86}, "mean_basin_volumes_Å3": {"La": 21.7, "Pd": 22.2, "Ag": 20.0, "Au": 25.4}}, "ground_state": {"method": "r²SCAN", "program": "our DFT code", "energy_above_hull_meV_per_atom": 61, "magnetic_order": "none"}, "run_times": {"this_property": ["Our DFT code, r²SCAN single point with Bader charges (4 atoms, 14×14×14 k-mesh): 66 s on 4 vCPUs (Intel Xeon)."]}}